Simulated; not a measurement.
{"formula": "Pd12Cu6Te", "space_group": "R-3", "property": "relaxed structure and formation energy", "method": {"name": "r²SCAN", "program": "dft", "known_error": "On alloys and other crystals with few anions or none in our tests, it missed measured formation enthalpies by 0.05 eV per atom and volumes by 1.5% on average. Its competing phases and elements may have used any of our builds. Put on one zero, their energies agreed within 0.13 meV per atom in nine of ten, but about one magnetic run in fifty ended in another state."}, "notes": ["A learned potential took the relaxation's first steps, and DFT finished it. No distortion of lower symmetry was looked for, except any that an order of spins or orbitals brings, so the crystal may be unstable against one.", "The values with spin–orbit coupling rest on a further run, with no atom moved. All the others leave it out.", "The hull is built from a list of measured and predicted phases of these elements, in the same method. Most of those were relaxed by a learned potential and then loosely by DFT, which in a few left the potential's cell as it was.", "In our tests the cohesive energies of 22 transition metals missed by 0.4 eV per atom on average, and a compound carries its elements' errors in proportion.", "The states at the Fermi level are averaged over about 0.1 eV.", "A label such as Pd1 counts that element's sites, in the structure's order.", "The formation energy is relative to fcc Pd (ferromagnetic in r²SCAN, unlike the real metal; the moments lower that metal by about 10 meV per Pd atom), fcc Cu and trigonal Te.", "Our list of phases has no other structure of this formula, so none was compared."], "structure": {"cell": {"a": 11.838, "c": 6.705}, "sites": [["Pd", "18f", 0.0125, 0.1427, 0.6615], ["Pd", "18f", 0.0645, 0.5598, 0.6719], ["Cu", "18f", 0.0337, 0.2802, 0.3302], ["Te", "3a", 0, 0, 0]], "relaxed_in": "r²SCAN", "before_relaxation": {"source": "a calculated one from the Alexandria database", "space_group": "R-3", "cell": {"a": 11.974, "c": 6.788}, "sites": [["Pd", "18f", 0.0128, 0.1426, 0.6616], ["Pd", "18f", 0.065, 0.5602, 0.6714], ["Cu", "18f", 0.0338, 0.28, 0.3305], ["Te", "3a", 0, 0, 0]]}}, "values": {"formation_energy_eV_per_atom": -0.106, "energy_above_hull_meV_per_atom": 38, "cohesive_energy_eV_per_atom": 4.04, "band_gap_eV": 0.0, "states_at_fermi_level_per_eV_per_atom": 0.68, "unenhanced_sommerfeld_coefficient_mJ_per_K2_per_mol_of_atoms": 1.61, "density_g_per_cm3": 10.93, "volume_Å3_per_atom": 14.28, "magnetic_order": "none", "formation_energy_with_spin_orbit_eV_per_atom": -0.102, "band_gap_with_spin_orbit_eV": 0.0, "states_at_fermi_level_with_spin_orbit_per_eV_per_atom": 0.68, "dimensions_of_bonding": 3, "is_polar": false, "nearest_neighbours_Å": {"Pd–Pd": 2.64, "Pd–Cu": 2.65, "Pd–Te": 2.78}, "neighbours": {"Pd1": "7 Pd at 2.64 to 2.83 Å, 4 Cu at 2.65 to 2.77 Å and 1 Te at 2.79 Å", "Pd2": "6 Pd at 2.64 to 2.83 Å, 5 Cu at 2.67 to 2.73 Å and 1 Te at 2.78 Å", "Cu": "9 Pd at 2.65 to 2.77 Å and 3 Cu (2 at 2.72 and 1 at 2.75 Å) [cuboctahedron]", "Te": "12 Pd (6 at 2.78 and 6 at 2.79 Å) [TePd₁₂ cuboctahedron]"}, "lowest_mixture_of_other_formulas": [{"formula": "PdCu", "space_group": "Pm-3m", "share_of_atoms": 0.632, "formation_energy_eV_per_atom": -0.124, "structure_is_from": "the Materials Project"}, {"formula": "Pd5Te", "space_group": "C2/m", "share_of_atoms": 0.316, "formation_energy_eV_per_atom": -0.208, "structure_is_by_analogy": true}, {"formula": "Pd", "share_of_atoms": 0.053}], "energy_above_that_mixture_meV_per_atom": 38}, "notes_on_the_results": {"notes": ["The relaxed crystal is itself among the listed phases, one from Alexandria.", "No lower state came from starting with parallel spins."]}, "run_times": {"relaxation_and_ground_state": ["The learned potential PET-MAD, first guess at the structure, which DFT may not use (19 atoms): 9 s on 4 vCPUs (Intel Xeon).", "r²SCAN single point, 5 runs (19 atoms): from 22 s (135 k-points, light settings) to 62 s (32 k-points, spin-polarised) on 4 vCPUs, summing to 3.2 min.", "r²SCAN relaxation (19 atoms, 175 k-points, 4 steps): 1.7 min on 4 vCPUs (Intel Xeon Platinum 8375C).", "r²SCAN single point with band energies (19 atoms, 200 k-points, bands at 154 k-points): 79 s on 4 vCPUs (AMD EPYC 9R45).", "r²SCAN single point with density of states (19 atoms, 80 k-points, 640-point k-mesh for the density of states): 1.8 min on 4 vCPUs (Intel Xeon Platinum 8175M).", "r²SCAN+SOC single point with density of states (19 atoms, 80 k-points, 640-point k-mesh for the density of states): 77 s on 16 vCPUs (AMD EPYC).", "Together these used 53 vCPU-minutes."]}}